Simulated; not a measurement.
{"formula": "Ni3PdSi4", "space_group": "Pmm2", "property": "surface energy and work function", "of": {"face": "(0 1 0)", "termination": "half a plane of PdSi, with NiSi at 1.64 Å beneath it as cut"}, "method": {"name": "r²SCAN on a slab", "program": "dft", "known_error": "In our r²SCAN tests, work functions were 0.2 eV too low on average and up to 0.7 (37 faces of 16 crystals), and five elements' mean surface energies within 21% of measurement; compounds' are untested."}, "notes": ["The slab has no spin, so any moment that Ni would take up at the face is left out.", "The surface stress is rough: in our test on one face of a metal, it went from 0.8 to 1.9 N/m with the mesh and the thickness.", "The cut leaves half of one plane on each side, and a face that ends in a whole plane can have very different values.", "The cut breaks 12.8 Ni–Pd (2.76 Å), 12.8 Ni–Si (2.46 Å) and 12.8 Pd–Si (2.51 Å) bonds per nm², for the two new faces together.", "The slab is bare and stoichiometric. A learned potential (PET-OMat) chose its cut and starting positions, from which r²SCAN relaxed it. A reconstruction may have been missed, and no other thickness was tried."], "structure": {"cell": {"a": 3.275, "b": 6.182, "c": 4.773}, "sites": [["Ni", "1a", 0, 0, 0], ["Ni", "2h", 0.5, 0.2374, 0.3234], ["Pd", "1b", 0, 0.5, 0.0063], ["Si", "1a", 0, 0, 0.5007], ["Si", "1b", 0, 0.5, 0.5008], ["Si", "2h", 0.5, 0.2329, 0.8111]], "relaxed_in": "r²SCAN", "starting_structure": "a calculated one from the Open Quantum Materials Database", "slab": {"atoms": 48, "thickness_A": 18.5, "surface_cell": {"a": 4.77, "b": 6.55, "gamma": 90.0}}}, "values": {"surface_energy_J_per_m2": 1.2, "work_function_eV": 4.76, "tensile_surface_stress_averaged_over_directions_N_per_m": 1.3, "outer_atoms_move_out_from_slab_middle_A": {"Si": -0.19, "Pd": -0.12}}, "ground_state": {"method": "r²SCAN", "program": "dft", "energy_above_hull_meV_per_atom": 103, "magnetic_order": "none"}, "notes_on_the_results": {"notes": ["Another cut of this face gives 1.3 J/m², as the mean of its two sides.", "The remaining notes are on the crystal's structure and ground state.", "The crystal's relaxation began in space group Pm with 8 atoms in the primitive cell, and ended within 0.03 Å of the higher symmetry of space group Pmm2."]}, "run_times": {"this_property": ["The learned potential PET-OMat, first guess at the structure, which DFT may not use (8 atoms): 14 s on 4 vCPUs (Intel Xeon).", "The learned potential PET-OMat, screening and relaxations of candidate slabs, 3 runs (at most 112 atoms): from 40 s (1 face) to 2.1 min (12 faces) on 16 vCPUs (Intel Xeon), summing to 3.6 min.", "r²SCAN relaxation in a fixed cell, 4 runs (cell with vacuum): from 23 s (24 atoms, 66 k-points, 4 steps) to 2.0 min (48 atoms, 48 k-points, 6 steps) on 16 vCPUs (Intel Xeon), summing to 3.8 min.", "r²SCAN single point, 8 runs: from 18 s (8 atoms, 2,244 k-points) to 96 s (48 atoms, 108 k-points, cell with vacuum) on 16 vCPUs, summing to 6.2 min.", "Together these used 3.6 vCPU-hours.", "These runs were for 4 cuts of its faces together."]}}